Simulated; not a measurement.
{"formula": "Ge(TeO3)2", "space_group": "P2_1/c", "property": "lattice thermal conductivity", "of": {"temperature_K": 600}, "method": {"name": "the phonons' Boltzmann equation with three-phonon, four-phonon and isotope scattering, and wave-like tunnelling between branches, on forces from r²SCAN", "program": "The DFT code, phono3py 4.13 and FourPhonon 1.3, with our own scripts for the force constants", "known_error": "In our test of r²SCAN near 300 K on 44 crystals that are bonded in three dimensions, it lay typically 13% above single crystals' measured values and 50% above polycrystals', and one in ten was off by a factor of 2."}, "notes": ["The conductivity is a mean over directions, for the perfect lattice as it is at 0 K, whether or not that survives to this temperature.", "The force constants were fitted to the forces in 78 randomly displaced supercells, with Born charges found by perturbation theory with r²SCAN.", "The strongest bonds set the cubic forces' share, which says little of a loosely held atom.", "The carriers' medians are weighted by the heat that each mode carries, and that of the free path needn't be the product of the other two. These medians follow whichever modes still carry the heat, so more scattering can raise them.", "The carriers' speed along a direction is only its part that way, and the figures that name no direction are of the mean.", "Branches are counted from the lowest at each wavevector.", "The phonons' mesh has 385 wavevectors, and a listed mode's share of the heat is that of all its equivalent wavevectors together. The modes nearest Γ also stand for the longer waves that the mesh misses, so their shares, and those of the lowest frequencies, depend on the mesh.", "Tunnelling between branches is in the conductivity, and is left out of the shares of the heat and of the medians.", "The grains' walls are taken to scatter every phonon. The values by axis within one grain have the bulk crystal's tunnelling.", "An element's sites are numbered in the order in which the structure lists them.", "Wavevectors q are in the reciprocal axes of the conventional cell.", "The values leave out spin–orbit coupling.", "The remaining notes are on the crystal's structure and ground state.", "The gap in r²SCAN is typically 20 to 30% too narrow, by our tests."], "structure": {"cell": {"a": 5.249, "b": 7.129, "c": 8.955, "beta": 124.51}, "sites": [["Ge", "2a", 0, 0, 0], ["Te", "4e", 0.3, 0.1565, 0.7804], ["O", "4e", 0.1867, 0.0877, 0.2383], ["O", "4e", 0.2742, 0.7076, 0.588], ["O", "4e", 0.2882, 0.1477, 0.9887]], "relaxed_in": "r²SCAN", "starting_structure": "a measured one from the Crystallography Open Database"}, "values": {"conductivity_W_per_m_K": 3.5, "conductivity_by_axis_W_per_m_K": {"a": 5.2, "b": 2.2, "c": 3.5}, "principal_conductivities_W_per_m_K": [2.2, 3.0, 5.2], "isotopically_pure_conductivity_W_per_m_K": 3.5, "conductivity_in_100_nm_grains_W_per_m_K": 2.6, "conductivity_by_axis_within_one_100_nm_grain_W_per_m_K": {"a": 3.9, "b": 1.7, "c": 2.6}, "frequency_below_which_heat_is_carried_in_100_nm_grains_cm-1": {"50%": 56, "90%": 143}, "percent_of_heat_by_the_lowest_three_branches_in_100_nm_grains": 65, "lattice_thermal_diffusivity_mm2_per_s": 1.4, "isochoric_heat_capacity_MJ_per_m3_K": 2.47, "heat_carriers": {"median_free_path_nm": 24, "median_speed_km_per_s": 2.3, "median_lifetime_ps": 9.1, "percent_of_heat_capacity_that_carries_half_the_heat": 1.1}, "heat_carriers_along_the_best_direction": {"median_speed_km_per_s": 2.0, "median_lifetime_ps": 8.5, "percent_of_heat_capacity_that_carries_half_the_heat": 0.79}, "heat_carriers_along_the_worst_direction": {"median_speed_km_per_s": 1.3, "median_lifetime_ps": 9.9, "percent_of_heat_capacity_that_carries_half_the_heat": 0.53}, "frequency_below_which_heat_is_carried_cm-1": {"50%": 46, "90%": 110}, "percent_of_heat_by_frequency_cm-1": {"0 to 25": 15, "25 to 50": 39, "50 to 75": 23, "75 to 100": 10, "100 to 125": 4, "125 to 150": 1, "150 to 175": 0, "175 to 200": 1, "200 to 225": 1, "225 to 250": 1, "over 250": 4}, "percent_of_heat_by_branch": {"1": 26, "2": 22, "3": 25, "4": 6, "5": 5, "6": 4, "7 to 54": 13}, "modes_that_carry_the_most_heat": [{"branch": 3, "at": "q = (1/11, 0, −1/5)", "equivalent_wavevectors": 2, "frequency_cm-1": 32, "speed_km_per_s": 4.7, "lifetime_ps": 27, "percent_of_heat": 2.9}, {"branch": 3, "at": "q = (1/11, 0, 0)", "equivalent_wavevectors": 2, "frequency_cm-1": 34, "speed_km_per_s": 5.0, "lifetime_ps": 25, "percent_of_heat": 2.8}, {"branch": 3, "at": "q = (1/11, 1/7, −1/5)", "equivalent_wavevectors": 4, "frequency_cm-1": 37, "speed_km_per_s": 4.0, "lifetime_ps": 16, "percent_of_heat": 2.0}, {"branch": 3, "at": "q = (1/11, 1/7, 0)", "equivalent_wavevectors": 4, "frequency_cm-1": 41, "speed_km_per_s": 4.3, "lifetime_ps": 12, "percent_of_heat": 1.8}, {"branch": 1, "at": "q = (1/11, 1/7, −1/5)", "equivalent_wavevectors": 4, "frequency_cm-1": 17, "speed_km_per_s": 2.2, "lifetime_ps": 43, "percent_of_heat": 1.7}, {"branch": 1, "at": "q = (1/11, 1/7, 0)", "equivalent_wavevectors": 4, "frequency_cm-1": 17, "speed_km_per_s": 2.2, "lifetime_ps": 43, "percent_of_heat": 1.6}, {"branch": 3, "at": "q = (0, 1/7, 0)", "equivalent_wavevectors": 2, "frequency_cm-1": 20, "speed_km_per_s": 2.9, "lifetime_ps": 45, "percent_of_heat": 1.6}, {"branch": 2, "at": "q = (1/11, 0, −1/5)", "equivalent_wavevectors": 2, "frequency_cm-1": 19, "speed_km_per_s": 2.4, "lifetime_ps": 48, "percent_of_heat": 1.4}], "heat_capacity_weighted_anharmonic_linewidth_percent_of_frequency": 3.0, "cubic_forces_at_classical_thermal_displacements_percent_of_harmonic": 20, "four_phonon_percent_of_heat_carrying_phonons_scattering": 12, "tunnelling_percent_of_conductivity": 10}, "ground_state": {"method": "r²SCAN", "program": "dft", "energy_above_hull_meV_per_atom": 0, "magnetic_order": "none"}, "notes_on_the_results": {"notes": ["The direction of the lowest principal value lies along b.", "The conductivity would be 13% higher without four-phonon scattering, and 1% lower in the relaxation-time approximation.", "Our own correction for the longest sound waves, which phono3py's mesh samples poorly, gives 12% of the conductivity.", "Tunnelling isn't calculated again for the mean values without four-phonon scattering, with one isotope of each element and in grains, but is held at 0.34 W/(m K).", "By the fitted force constants, the lowest optical mode at Γ is 63 cm⁻¹, with 73% of its kinetic energy on Te and 27% on O (13% on O2 and 12% on O1); and the lowest mode of the waves that double the cell, at q = (0, 1/2, 1/2), is 34 cm⁻¹, with 53% of its kinetic energy on Te, 24% on Ge and 23% on O. Under 40 cm⁻¹ the fit can be off by tens of cm⁻¹, and can hide a weak instability.", "A separate calculation of its harmonic spectrum, by frozen waves, found no imaginary mode at its own wavevectors."]}, "run_times": {"this_property": ["Drawing of randomly displaced supercells: 2 s on 4 vCPUs (AMD EPYC).", "r²SCAN single point, 78 runs: from 8 s (90 atoms, 2 k-points) to 39 s (90 atoms, 2×2×2 k-mesh) on 16 vCPUs (AMD EPYC), summing to 18 min.", "r²SCAN single point, 4 runs (54 atoms, 4 k-points): 15 to 17 s each on 4 vCPUs (AMD EPYC), summing to 64 s.", "r²SCAN DFPT permittivity and Born charges with their ground state (18 atoms, 36 k-points, further k-points of its own for the field's response): 12 s on 16 vCPUs (AMD EPYC).", "phono3py and FourPhonon, phonon Boltzmann transport with three-phonon scattering and randomly sampled four-phonon processes, after a fit of force constants to given forces (18 atoms, 385 three-phonon q-points): 5.0 min on 16 vCPUs (AMD EPYC).", "Together these used 6.2 vCPU-hours."]}}